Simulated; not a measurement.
{"material": "AlN with Ca on 8.33% of the cation sites and Ti on 8.33% of the cation sites, as a (0001) film at -2% biaxial strain", "series": ["AlN with 4 X on cation sites and 4 Ti on cation sites, in a cell of 48 formula units, as a film at -2% strain: the element X changes", "AlN with 4 Ca on cation sites and 4 Ti on cation sites, in a cell of 48 formula units, as a film: the strain changes", "AlN with 4 Ca on cation sites and 4 X on cation sites, in a cell of 48 formula units, as a film at -2% strain: the element X changes", "AlN with n Ca on cation sites and n Ti on cation sites, in a cell of 48 formula units, as a film at -2% strain: the number n changes"], "method": "Plane-wave PAW DFT in our DFT code, with static nuclei, in a neutral periodic cell of 48 formula units, Al40Ca4Ti4N48. Structures were searched with the learned potential PET-MAD, which also proposed the steps, and relaxed on r²SCAN+rVV10's forces at the k-point (¼, ¼, ¼). Values in r²SCAN, PBEsol and LDA are each relaxed again in that functional, on its own lattice, and HSE06's are single points on the r²SCAN+rVV10 structures. Energies, gaps and charges are taken on four k-points that include Γ, after a search for lower electronic states, which also tries spin in the main method, and in the others if the gap is narrow. A gap is between the last filled and the first empty level there, a defect's included. The smooth cutoff is centred at 570 eV, or 510 eV in HSE06. The film is a bulk cell with no surfaces, whose plane is held at this strain from the same composition's stress-free wurtzite phase (positive is tensile). Its height is free. The cations are in one fixed quasi-random arrangement. Coordinations are Hoppe's effective ones, with their weighted bond lengths. The layered structure is the wurtzite's own cell, relaxed with each column's mean buckling held at zero, so it needn't be a minimum. Two cells' levels are lined up by the mean electrostatic potential at their N atoms. There is no vibrational, surface or interface energy.", "known_errors": ["The checks against measurements give mean differences, for r²SCAN+rVV10 unless another method is named. Our marks were set beforehand. A value's is in brackets, and changes between compositions or stresses have to be within 50% of their size, with 80% going the right way.", "The lattice constant a, against AlScN and GaScN films: 0.8% off on 13 values (mark 1%); the changes are 31% off; 9 of 9 go the right way. This met our marks.", "The ratio c/a, against AlScN, AlBN, GaScN and ZnMgO films: 0.9% off on 20 values (mark 1.5%); the changes are 33% off; 12 of 12 go the right way. This met our marks.", "The HSE06 gap, against AlScN, AlBN, AlYN and ZnMgO films: 12% off on 13 values (mark 10%); the changes are 39% off; 7 of 8 go the right way. This missed our marks.", "The dopant's share past which rock salt is lower than wurtzite, against where it first appears in films: 33% off on 4 values (mark 25%). This missed our marks. It's 49% against 35 to 40% in AlScN, 37% against 58% in ZnMgO, and 19% against 30% in AlCrN.", "Other dopants weren't checked, nor the effects of vacancies or strain.", "VASP's r²SCAN+rVV10 differs by 1% on 7 energies (of 339 meV per formula unit on average).", "In undoped crystals, on 33 energies (of 350 meV per formula unit on average), the differences from the RPA are 3% for r²SCAN+rVV10, 5% for r²SCAN, 9% for PBEsol, 6% for LDA and 4% for HSE06.", "A doped cell's stress-free phases are searched twice, the second time harder. So a lower form may remain.", "Another quasi-random arrangement of the dopants changed 36 energies between phases by 5% on average, and 27 meV per formula unit at most."], "energy_over_the_wurtzite_phase_meV_per_formula_unit": {"layered hexagonal (held flat)": {"r²SCAN+rVV10": 525.7, "r²SCAN": 528.4, "PBEsol": 477.6, "LDA": 486.5, "HSE06": 520.3, "methods_agree_on_the_sign": "yes"}}, "lowest_of_these": {"r²SCAN+rVV10": "wurtzite", "r²SCAN": "wurtzite", "PBEsol": "wurtzite", "LDA": "wurtzite", "HSE06": "wurtzite"}, "changes": {"from": "AlN with Ca on 8.33% of the cation sites and Ti on 8.33% of the cation sites, as a (0001) film at 0% biaxial strain", "the layered hexagonal (held flat) phase's energy over the wurtzite phase's, in meV per formula unit": {"r²SCAN+rVV10": 159.0, "r²SCAN": 155.3, "PBEsol": 155.6, "LDA": 162.9, "HSE06": 156.3, "methods_agree_on_the_sign": "yes"}, "the wurtzite phase's gap, in eV": {"r²SCAN+rVV10": -0.01, "r²SCAN": -0.01, "PBEsol": -0.02, "LDA": -0.01, "HSE06": -0.03, "methods_agree_on_the_sign": "too close to tell"}, "the wurtzite phase's last filled and first empty levels, in eV": {"HSE06": [-0.02, -0.04]}}, "phases": {"wurtzite": {"search": "PET-MAD relaxed 17 starts, of which 17 kept this phase, and r²SCAN+rVV10 refined 1.", "r²SCAN+rVV10": {"a_A": 3.116, "c_A": 5.096, "c_over_a": 1.635, "mean_u": 0.3788, "least_and_most_buckling_of_a_column_A": [0.36, 0.71], "volume_per_cation_site_A3": 21.43, "by_element": {"Al": {"coordination": 3.9, "bond_A": 1.879, "bader_charge_e": 2.5}, "Ca": {"coordination": 4.0, "bond_A": 2.22, "bader_charge_e": 1.42}, "Ti": {"coordination": 4.0, "bond_A": 1.922, "bader_charge_e": 2.04}, "N": {"coordination": 3.7, "bond_A": 1.888, "bader_charge_e": -2.37}}, "mean_stress_in_the_plane_GPa": -8.3}, "r²SCAN": {"a_A": 3.12, "c_A": 5.103}, "PBEsol": {"a_A": 3.123, "c_A": 5.101}, "LDA": {"a_A": 3.099, "c_A": 5.058}, "gap_eV": {"r²SCAN+rVV10": 1.98, "r²SCAN": 1.98, "PBEsol": 1.71, "LDA": 1.7, "HSE06": 2.93}}, "layered hexagonal (held flat)": {"r²SCAN+rVV10": {"a_A": 3.116, "c_A": 4.594, "c_over_a": 1.474, "mean_u": 0.5, "least_and_most_buckling_of_a_column_A": [0.0, 0.0], "volume_per_cation_site_A3": 19.32, "by_element": {"Al": {"coordination": 3.2, "bond_A": 1.788, "bader_charge_e": 2.52}, "Ca": {"coordination": 4.2, "bond_A": 2.111, "bader_charge_e": 1.33}, "Ti": {"coordination": 3.8, "bond_A": 1.881, "bader_charge_e": 2.05}, "N": {"coordination": 3.1, "bond_A": 1.803, "bader_charge_e": -2.38}}, "mean_stress_in_the_plane_GPa": -44.3}, "r²SCAN": {"a_A": 3.12, "c_A": 4.62}, "PBEsol": {"a_A": 3.123, "c_A": 4.572}, "LDA": {"a_A": 3.099, "c_A": 4.516}, "gap_eV": {"r²SCAN+rVV10": 1.4, "r²SCAN": 1.42, "PBEsol": 1.09, "LDA": 1.05, "HSE06": 2.26}, "last_filled_and_first_empty_levels'_shifts_from_the_wurtzite_phase_eV": {"HSE06": [0.86, 0.18]}}}, "r²SCAN+rVV10_structure_of_the_wurtzite_phase": {"cell_A": [[9.349, 0.0, 0.0], [0.0, 10.795, 0.0], [0.0, 0.0, 10.192]], "fractional_positions": {"Al": "0.0002 0.9991 0.9988; 0.1653 0.2477 0.9957; 0.0014 0.1640 0.2488; 0.1601 0.4076 0.2527; 0.9983 0.9989 0.5006; 0.1636 0.2521 0.4996; 0.9975 0.1661 0.7479; 0.1620 0.4105 0.7454; 0.0051 0.5008 0.9942; 0.1597 0.7533 0.0076; 0.9986 0.6670 0.2567; 0.1622 0.9223 0.2502; 0.9965 0.5018 0.5066; 0.1581 0.7542 0.4996; 0.9991 0.6684 0.7482; 0.1588 0.9168 0.7556; 0.3315 0.9957 0.9938; 0.5007 0.2552 0.0042; 0.3319 0.1700 0.2433; 0.5028 0.4085 0.2499; 0.4999 0.2486 0.4944; 0.3327 0.1584 0.7543; 0.3281 0.4940 0.0185; 0.5018 0.7475 0.0049; 0.5044 0.9251 0.2566; 0.5057 0.7529 0.4996; 0.5001 0.9131 0.7514; 0.8323 0.2556 0.9908; 0.6673 0.1631 0.2562; 0.6702 0.9979 0.5033; 0.8348 0.2467 0.5007; 0.6654 0.1667 0.7412; 0.8366 0.4184 0.7499; 0.6679 0.5018 0.9989; 0.8395 0.7491 0.9935; 0.8356 0.9214 0.2573; 0.6735 0.5009 0.5031; 0.8372 0.7528 0.5050; 0.6742 0.6706 0.7464; 0.8399 0.9152 0.7477", "Ca": "0.3321 0.0090 0.5037; 0.5005 0.4065 0.7524; 0.3320 0.6676 0.7666; 0.6671 0.0062 0.9900", "Ti": "0.3293 0.6694 0.2321; 0.3288 0.4968 0.4824; 0.8376 0.4143 0.2479; 0.6725 0.6706 0.2516", "N": "0.9970 0.0023 0.1862; 0.1614 0.2491 0.1817; 0.9995 0.1661 0.4363; 0.1486 0.4157 0.4347; 0.9996 0.0047 0.6868; 0.1655 0.2451 0.6890; 0.9971 0.1672 0.9367; 0.1701 0.4157 0.9369; 0.0039 0.5021 0.1856; 0.1556 0.7540 0.1943; 0.9954 0.6621 0.4398; 0.1436 0.9087 0.4276; 0.0014 0.4995 0.6919; 0.1458 0.7609 0.6808; 0.0050 0.6635 0.9385; 0.1631 0.9147 0.9460; 0.3336 0.0001 0.1904; 0.5056 0.2456 0.1900; 0.3290 0.2005 0.4202; 0.5140 0.4178 0.4374; 0.3280 0.9929 0.7204; 0.4936 0.2187 0.6708; 0.3355 0.1688 0.9440; 0.4961 0.4244 0.9745; 0.3291 0.4903 0.2100; 0.5070 0.7561 0.1937; 0.3324 0.6743 0.4304; 0.5207 0.9082 0.4345; 0.3093 0.4889 0.6569; 0.5215 0.7555 0.6785; 0.3287 0.6623 0.9985; 0.4792 0.8975 0.9337; 0.6716 0.0012 0.2084; 0.8332 0.2486 0.1852; 0.6702 0.1669 0.4409; 0.8357 0.4144 0.4361; 0.6716 0.9981 0.6956; 0.8349 0.2534 0.6856; 0.6632 0.2017 0.9206; 0.8371 0.4230 0.9410; 0.6683 0.5004 0.1913; 0.8387 0.7527 0.1879; 0.6733 0.6648 0.4365; 0.8351 0.9155 0.4438; 0.6897 0.5108 0.6821; 0.8373 0.7508 0.6886; 0.6682 0.6666 0.9414; 0.8578 0.9041 0.9285"}}, "run_times": ["one phase's search with PET-MAD, and its r²SCAN+rVV10 relaxations in our DFT code, 2 runs (96 atoms): 167 to 256 s each on 8 vCPUs (AMD EPYC).", "one phase's r²SCAN+rVV10 relaxations in our DFT code as a clamped film, with starts and steps from PET-MAD (96 atoms): 94 s on 8 vCPUs (AMD EPYC).", "one route's r²SCAN+rVV10 relaxations and elastic bands in our DFT code, with starts and steps from PET-MAD (96 atoms): 696 s on 8 vCPUs (AMD EPYC 9755).", "r²SCAN+rVV10 single points in our DFT code, with a search for lower electronic states and Bader charges (96 atoms): 556 s on 8 vCPUs (AMD EPYC 9755).", "the phases, bands and saddle relaxed again in r²SCAN, in our DFT code, with steps from PET-MAD (96 atoms): 589 s on 8 vCPUs (AMD EPYC 9755).", "r²SCAN single points in our DFT code, with a search for lower electronic states (96 atoms): 220 s on 8 vCPUs (AMD EPYC 9755).", "the phases, bands and saddle relaxed again in PBEsol, in our DFT code, with steps from PET-MAD (96 atoms): 259 s on 8 vCPUs (AMD EPYC 9755).", "PBEsol single points in our DFT code, with a search for lower electronic states (96 atoms): 43 s on 8 vCPUs (AMD EPYC 9755).", "the phases, bands and saddle relaxed again in LDA, in our DFT code, with steps from PET-MAD (96 atoms): 313 s on 8 vCPUs (AMD EPYC 9755).", "LDA single points in our DFT code, with a search for lower electronic states (96 atoms): 33 s on 8 vCPUs (AMD EPYC 9755).", "HSE06 single points in our DFT code, with a search for lower electronic states (96 atoms): 25 s on one H100."]}